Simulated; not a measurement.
{"formula": "FePt", "space_group": "P4/mmm", "property": "orbital make-up of the electronic states", "method": {"name": "r²SCAN, with Löwdin's projections of the states", "program": "our DFT code", "known_error": "In our tests on 61 crystals, our DFT code and VASP agreed within 0.05 eV on a centre and 1 point on a share nine times in ten, but another choice of orbitals often changes a share by 10 to 60% of itself, and typically moves a centre by 0.1 eV, or by 0.3 for an early metal's d and 0.7 for a metal's p."}, "notes": ["Our DFT code projects the states on free atoms' orbitals, made orthogonal by Löwdin's method, and our own script averages over energy, so counts and shares are approximate.", "A shell's centre is the mean energy of the middle 80% of its filled states, over all its element's atoms, and its marks are the means around their 10% and 90% points. Its count includes its share of the bonds, so a formally empty shell has one too.", "Energies are from the Fermi level, and states are counted down to −12 eV. A shell may have gaps between its marks, so its centre is a mean and needn't be a level. Weight in a distant band can pull a mark far out, and the centre too.", "Densities of states are of both spins, and are converged to about 5%, except beside narrow peaks and in dips. Those at the Fermi level are averaged over about 0.1 eV, so beside a steep edge they take in its tail.", "The rest of the states lies in shells that aren't named, such as most elements' outer s, or in no orbital, as between the atoms. Most metals' empty p shells aren't projected on, so their neighbours' counts and shares take in part of that weight.", "These states are calculated without spin–orbit coupling, which would split Pt 5d.", "The remaining notes are on the crystal's structure and ground state.", "r²SCAN can give a metal moments that are too large, or that the real one lacks, and can choose the wrong order."], "values": {"filled_shells": {"Fe 3d": {"electrons_per_atom": 6.5, "centre_eV": -3.3, "lower_mark_eV": -5.6, "upper_mark_eV": -0.7}, "Pt 5d": {"electrons_per_atom": 9.0, "centre_eV": -3.79, "lower_mark_eV": -6.1, "upper_mark_eV": -1.4}}, "states_at_the_fermi_level_per_eV_per_atom": 0.62, "mean_states_per_eV_per_atom_in_ranges_from_the_fermi_level": {"−1.5 to 0 eV": 0.9, "−0.3 to 0 eV": 0.7, "0 to 0.3 eV": 0.54, "0 to 1.5 eV": 0.8}, "shares_at_the_fermi_level_percent": {"Fe 3d": 65, "Pt 5d": 18, "the rest": 17}, "states_at_the_fermi_level_per_eV_per_atom_of_its_element": {"Fe 3d": 0.81, "Pt 5d": 0.23}}, "structure": {"cell": {"a": 2.732, "c": 3.726}, "sites": [["Fe", "1a", 0, 0, 0], ["Pt", "1d", 0.5, 0.5, 0.5]], "relaxed_in": "r²SCAN", "starting_structure": "a measured one from the Crystallography Open Database"}, "ground_state": {"method": "r²SCAN", "program": "our DFT code", "energy_above_hull_meV_per_atom": 0, "magnetic_order": "ferromagnetic"}, "notes_on_the_results": {"notes": ["Within 1.5 eV of the Fermi level the density of states, per eV and atom and averaged over about 0.1 eV, is highest (1.39) at −1.30 eV. Within 1.5 eV of the Fermi level it is lowest (0.41) at +0.50 eV."]}, "run_times": {"this_property": ["Our DFT code, r²SCAN single point with density of states (2 atoms, 1,690 k-points, 10,368-point k-mesh for the density of states, spin-polarised): 17 s on 4 vCPUs (AMD EPYC)."]}}